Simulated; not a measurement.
{"fragment": "SiH4", "formula": "SiH4", "covered_by": "Si*, 12 in the cell, or 7.6 a nm²", "face": "IrSi(011)", "about": "Part of a network of reactions for the thermal atomic layer deposition of IrSi on itself. The slab was cut from the crystal at rev-vdW-DF2's lattice (a = 5.556, b = 3.295, c = 6.265 Å), and is 7.4 Å thick, with its lowest 50% of atoms held and Si outermost. In rev-vdW-DF2 it had the lowest surface energy, by only 1 to 3%, of 38 endings of 9 low-index faces that aren't polar, each in its smallest cell, at chemical potentials midway between those of the film's equilibria with its two neighbouring solids. In rev-vdW-DF2's tests of this slab with Cl, CO and an adatom, a finer k-mesh than the energies' moved an energy of adsorption by up to 0.03 eV (1.6%), and more held layers by 0.07 eV (4.1%), where the percentages are of those energies' mean size.", "method": "Plane-wave PAW DFT in our DFT code. rev-vdW-DF2 made the structures and vibrations, from starts that learned potentials proposed, and r²SCAN+rVV10, optB88-vdW and RPBE are single points on those structures. optB88-vdW is close kin to rev-vdW-DF2, so their agreement shows little. RPBE has no dispersion, so it binds large fragments too weakly, to the slab and to each other. A star marks what is adsorbed. Energies are electronic, with no zero-point energy unless they say so. PET-MAD ran with D3 dispersion. The slab is Ir48Si48, with its lowest 48 atoms held, in a cell of 1.57 nm² by 25 Å, with a dipole correction. Its k-mesh is 2×2 shifted for structures and 2×2 shifted for energies, which are extrapolated from a Gaussian smearing of 0.2 eV. Each energy had a search for lower electronic states. rev-vdW-DF2's also tested for a magnet, and the other methods have spin only where it found one. In a bond or a structure the slab's atoms are marked (s) and the layer's (l), and z is from the slab's highest atom under the layer alone. Atoms count as bonded within 1.22 times the sum of their covalent radii plus 0.1 Å, and hollows of different stacking aren't told apart. Wavenumbers are with the slab held still, so by the reduced mass the stretch of a bond to one of its atoms is too low, by up to about half where that atom is much the lighter. The layer is held still too, so the stretch of a heavy atom's bond to one of its light atoms can be several times too low. The layer serves as the surface. Its atoms stay near their places in the lowest arrangement found in which all touch the slab, and none of the slab's moves by over about 1.8 Å. Each energy is taken against that layer alone. Whatever the equation names is added to the whole layer. Whether such a layer would form, or last at a process's temperature, isn't tested here.", "the_layer_alone_in_rev-vdW-DF2": {"copies_by_their_bonds": {"Si to 2 Ir and 1 Si": 8, "Si to 2 Ir": 4}, "contacts_of_bonding_length_between_copies": {"Si–Si": 12}}, "known_errors": ["Against 9 binding energies of H, O and small molecules on Ru, Rh and Ir, derived from measurements, the mean absolute error was 0.33 eV (29% of the mean size) in rev-vdW-DF2, 0.49 (43%) in r²SCAN+rVV10, 0.33 (29%) in optB88-vdW and 0.29 (25%) in RPBE. In rev-vdW-DF2, all of them were too strong. RPBE's error is mostly that of NH₃ and two alkanes, which it binds too weakly or not at all. In rev-vdW-DF2, 7 differences between them of over 0.2 eV (0.61 on average) were 25% off, and 100% had the right sign. So rev-vdW-DF2 missed our pass mark (0.2 eV and 25%, with differences under 50% off and 85% right in sign). Trends between faces are barely tested. No measured case had a halogen, a precursor or a large ligand, or was on Mo or a compound.", "That check is of clean faces. Among spectators only two values were checked, water's binding among O on Ru and CO's barrier to burning among O on Rh (with 0.44 of a layer, against the measured 0.5), and the mean absolute error was 0.18 eV (20% of the mean size) in rev-vdW-DF2, 0.33 (37%) in r²SCAN+rVV10, 0.18 (21%) in optB88-vdW and 0.27 (30%) in RPBE. These are too few for a pass.", "A lower arrangement may exist. A fragment that is no step's reactant has seldom had such a start.", "Of 161 random states and tops on covered faces, a search twice as long from another seed found one lower by over 0.1 eV for 29 (18%), by 1.12 eV at most, and only a higher one for 25. It found one for 1 of the 2 that had none.", "In 14 random cases with no spin in the narrower cells, VASP's r²SCAN+rVV10 gave the saddles' heights over their two ends within 0.008 eV of this program's on average (1.0% of their mean size), and 0.04 eV at worst."], "search": "The learned potential PET-MAD relaxed 32 starts, and then 16 changes to the lowest. The starts brought the free molecule down onto the layer, so a lower form may lie behind a barrier. Another learned potential relaxed the lowest again, with more starts. DFT relaxed 5 of the proposed structures.", "reaction": "SiH4(g) → SiH4*", "its_energy_eV": {"covered": {"rev-vdW-DF2": -0.31, "r²SCAN+rVV10": -0.33, "optB88-vdW": -0.35, "RPBE": 0.17, "range": "0.52 eV, 179% of their mean size (0.04 eV without RPBE)", "signs": "differ, but only by RPBE's"}}, "in_rev-vdW-DF2": {"bonded": "no bond to the slab", "bonds_to_the_slab_Å": "none, and the nearest contact is 3.03 Å", "own_bonds_Å": {"Si1–H2": 1.49, "Si1–H3": 1.5, "Si1–H4": 1.49, "Si1–H5": 1.49}, "bader_charge_e": -0.03, "bader_charges_e": {"Si1": 2.61, "H2": -0.66, "H3": -0.67, "H4": -0.66, "H5": -0.65}, "work_function_eV": {"the_layer_alone": 4.72, "with_it": 4.68}, "wavenumbers_cm-1": "46 55 73 106 136 176 856 865 873 929 931 2131 2148 2168 2175", "structure_Å": "Si1 0.00 0.00 3.63; H2 1.19 0.65 3.01; H3 -0.74 -0.78 2.59; H4 -0.90 1.05 4.19; H5 0.44 -0.93 4.72"}, "notes": ["So that value says nothing of the layer's effect, and isn't given."], "run_times": ["a search for a fragment's layers with the learned potential PET-MAD (132 atoms): 5,184 s on 16 vCPUs (AMD EPYC).", "anneals by molecular dynamics, and relaxations with a learned potential, and not DFT (108 atoms): 85 s on one shared H100.", "relaxations with a learned potential, and not DFT, 2 runs (108 to 113 atoms): 2 to 12 s each on one shared H100.", "rev-vdW-DF2 relaxation of a slab in our DFT code, 9 runs (108 to 113 atoms): 117 to 292 s each on 16 vCPUs (AMD EPYC, Intel Xeon).", "rev-vdW-DF2 single point on a slab in our DFT code, with a search for lower electronic states, 4 runs (108 to 113 atoms): 108 to 389 s each on 16 vCPUs (AMD EPYC, Intel Xeon).", "a search for a fragment's poses with the learned potential PET-MAD (113 atoms): 221 s on 16 vCPUs (Intel Xeon).", "r²SCAN+rVV10 single point on a slab in our DFT code, with a search for lower electronic states, 2 runs (108 to 113 atoms): 134 to 137 s each on 16 vCPUs (AMD EPYC).", "optB88-vdW single point on a slab in our DFT code, with a search for lower electronic states, 2 runs (108 to 113 atoms): 38 to 44 s each on 16 vCPUs (AMD EPYC).", "RPBE single point on a slab in our DFT code, with a search for lower electronic states, 2 runs (108 to 113 atoms): 24 to 56 s each on 16 vCPUs (AMD EPYC).", "rev-vdW-DF2 force constants of an adsorbate by finite differences in our DFT code (113 atoms): 1,236 s on 16 vCPUs (AMD EPYC)."]}